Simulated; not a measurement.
{"title": "SiCl₂(g) + H* → SiHCl₂*, at a surface Ge atom on H-covered Ge(110)", "sort": "insertion in a surface bond", "process": "epitaxy on Ge from the vapour, or its doping, pretreatment or contamination", "equation": "SiCl₂(g) + H* → SiHCl₂*", "surface": "H-covered Ge(110): unreconstructed. Each dangling bond bears H. The site is a surface Ge atom. In the equation, * marks a group on the surface.", "molecules": ["dichlorosilylene"], "series": [{"series": "insertion in a surface bond, as the crystal changes (reaction: SiCl₂(g) + H* → SiHCl₂*; face: (110); cover of the other sites: H)", "what_changes": "the crystal", "here": "Ge, at a surface Ge atom"}, {"series": "insertion in a surface bond, as the reaction changes (crystal: Ge; face: (110); cover of the other sites: H; at a surface Ge atom)", "what_changes": "the reaction", "here": "SiCl₂(g) + H* → SiHCl₂*"}, {"series": "insertion in a surface bond, as the face changes (reaction: SiCl₂(g) + H* → SiHCl₂*; crystal: Ge; cover of the other sites: H; at a surface Ge atom)", "what_changes": "the face", "here": "(110)"}], "method": {"slab": "The slab has 5 atomic layers, and was built at the bulk's r²SCAN+rVV10 lattice constants. Its lowest layer is held, as is the underside's ending of H. The top's reconstruction and cover were chosen, and weren't tested against others. For this record DFT relaxed all but the 24 held atoms of the slab's 84 (Ge₆₀H₂₄), in a periodic cell of 12.00 by 11.31 Å at 90° (1.36 nm²) that is 25 Å high.", "dft": "Plane-wave PAW DFT in our DFT code, with a cutoff of 510 eV (around which the plane waves fade out), a 2×2 mesh of k-points shifted from Γ by 0.5 and 0.5 of a step, Gaussian smearing of 0.02 eV and a dipole correction. Each gas is one molecule in a box, at the same cutoff. Structures were converged on r²SCAN+rVV10's own forces, to 0.03 eV/Å unless a doubt says otherwise, by our optimiser, in which a learned potential only chooses the next point. Each energy is then a single point with a search for lower electronic states, magnetic ones included. The values in HSE06-D3(BJ), rev-vdW-DF2, RPBE and ωB97M-V are such single points on r²SCAN+rVV10's structures, and not those methods' own minima or saddles. RPBE has no dispersion term, so can put a state that dispersion binds, as it does a large adsorbed molecule, far too high.", "search": "Paths were searched with the potential PET-MAD (PET-MAD-S 1.6, learned from r²SCAN without spin), with D3(BJ) added. From 1 choice of reacting atoms it relaxed 108 poses with the bonds half made, tried to climb from 15 of them to saddles, and drove the bonds from 10 other starts, and found 24 paths, repeats included. 3 of the lowest paths were then tried in DFT. The record gives one that runs downhill from the gas if there is one, and otherwise the lowest, preferring those without side reactions. Each saddle has a negative curvature in DFT, and was followed down on both sides. A lower path, or another reaction altogether, may exist. Any barrier between the gas and the path's start wasn't searched for in DFT.", "clusters": "A value “on a cluster” is the slab's in ωB97M-V, plus the named method's less ωB97M-V's on H10Cl2Ge4Si, which is cut from each structure around the reacting atoms, with H on its 7 cut bonds. A gas is its own cluster. Those runs are our DFT code's, all-electron and scalar-relativistic, with the functionals in x2c-TZVPPall with added diffuse functions, and with no counterpoise correction. CCSD(T) is on restricted Hartree–Fock orbitals, with a frozen core and frozen natural orbitals, in x2c-TZVPPall, and MP2 adds the step to x2c-QZVPPall with diffuse functions, without extrapolating. Whatever the cluster leaves out, such as most of a molecule's binding by dispersion, stays the hybrid's. As a test of the cut, the change from r²SCAN+rVV10 to ωB97M-V in the barrier differs by 0.02 eV between cluster and slab, or 3% of that value.", "zero_point_terms": "They are harmonic, from the vibrations of 10 atoms at and around the reacting bonds, with all the others held. Each is for r²SCAN+rVV10's own states, and needn't suit a method whose value is between others.", "warnings": "The optimiser's points go through the program's interface for dynamics, which can warn of a trajectory's energy whenever the search jumps to an unrelated structure. A real change of electronic state at a given structure shows against its single point, and is then listed as a doubt."}, "known_errors": ["This sort of step hasn't been checked against measurements. Where 17 of our saddles' energies from the gas were set against experiments, mostly for small molecules on silicon and metals, r²SCAN+rVV10 was off by 0.38 eV on average (70% of their mean size), and too low in 16. On the same structures the error was 0.30 eV (55%) in rev-vdW-DF2, 0.28 eV (51%) in RPBE.", "In 94 random steps of this kind, a second search with two to four times the tries found a path more than 0.1 eV lower, or one with no barrier, in 6, where barriers averaged 1.0 eV. Six slower ones hadn't ended, and neither search can find a mechanism that wasn't among its routes.", "On our structures, mostly of non-metals, VASP's single points repeated 133 of r²SCAN+rVV10's barriers to 0.008 eV on average (1% of their mean size), and 159 reaction energies to 0.012 eV (1%). A finer k-mesh moved such values by under 0.01 eV on average (under 1%), and by 0.17 eV at most.", "Energies are electronic ones, extrapolated to no smearing, with no zero-point, thermal or entropy terms and no spin–orbit coupling. They hold for this slab and coverage, and the slab's size wasn't varied for this case."], "reacting_bonds": {"site_and_mechanism": "the Si atom enters the Ge–H bond", "bonds_to_form": ["Si85–Ge8", "Si85–H83"], "bonds_to_break": ["Ge8–H83"]}, "outcome": "One saddle was found on the path.", "values": [{"quantity": "barrier", "definition": "The energy of the saddle less that of the adsorbed complex. The path itself starts 0.18 eV above the latter, and no barrier between those two was calculated.", "eV": {"r²SCAN+rVV10": 0.66, "CCSD(T) on a cluster": 0.77, "HSE06-D3(BJ)": 0.68, "rev-vdW-DF2": 0.72, "RPBE": 0.75, "ωB97M-V": 0.82}, "agreement": "The slab's 4 methods with dispersion span 0.16 eV, or 24% of r²SCAN+rVV10's value.", "zero_point_term_to_add_eV": {"r²SCAN+rVV10": -0.01}}, {"quantity": "saddle's energy from the gas", "definition": "The energy of the saddle less that of the reactants apart. It's negative where the saddle lies below the gas's level.", "eV": {"r²SCAN+rVV10": 0.02, "CCSD(T) on a cluster": 0.35, "HSE06-D3(BJ)": -0.08, "rev-vdW-DF2": 0.13, "RPBE": 0.69, "ωB97M-V": 0.4}, "agreement": "The slab's 4 methods with dispersion disagree on the sign, and span 0.48 eV.", "zero_point_term_to_add_eV": {"r²SCAN+rVV10": 0.0}}, {"quantity": "reverse barrier", "definition": "The energy of the saddle less that of the path's end.", "eV": {"r²SCAN+rVV10": 2.12, "CCSD(T) on a cluster": 2.36, "HSE06-D3(BJ)": 2.13, "rev-vdW-DF2": 1.9, "RPBE": 1.87, "ωB97M-V": 2.29}, "agreement": "The slab's 4 methods with dispersion span 0.39 eV, or 18% of r²SCAN+rVV10's value.", "zero_point_term_to_add_eV": {"r²SCAN+rVV10": -0.08}}, {"quantity": "adsorption energy", "definition": "The energy of the adsorbed complex less that of the reactants apart. It's negative where the gas binds, before it reacts. Only places near the reacting sites were searched.", "eV": {"r²SCAN+rVV10": -0.64, "CCSD(T) on a cluster": -0.42, "HSE06-D3(BJ)": -0.76, "rev-vdW-DF2": -0.59, "RPBE": -0.06, "ωB97M-V": -0.41}, "agreement": "The slab's 4 methods with dispersion agree on the sign, and span 0.35 eV, or 55% of r²SCAN+rVV10's value. RPBE, without dispersion, has the same sign as r²SCAN+rVV10.", "zero_point_term_to_add_eV": {"r²SCAN+rVV10": 0.01}}, {"quantity": "reaction energy", "definition": "The energy of the path's end less that of the reactants apart. It's negative where the step releases energy. The product is the minimum in which this path ends, and may not be the lowest.", "eV": {"r²SCAN+rVV10": -2.1, "CCSD(T) on a cluster": -2.0, "HSE06-D3(BJ)": -2.21, "rev-vdW-DF2": -1.77, "RPBE": -1.18, "ωB97M-V": -1.88}, "agreement": "The slab's 4 methods with dispersion agree on the sign, and span 0.44 eV, or 21% of r²SCAN+rVV10's value. RPBE, without dispersion, has the same sign as r²SCAN+rVV10.", "zero_point_term_to_add_eV": {"r²SCAN+rVV10": 0.08}}], "rate_constants": {"about": "log₁₀ of rates in s⁻¹ over one saddle at one site, by harmonic transition-state theory. Each takes its method's energies, and r²SCAN+rVV10's quantum vibrations of the atoms that the zero-point terms cover, with those under 50 cm⁻¹ raised to that. The spread is that of the methods with dispersion. It isn't the whole error, since tunnelling, other paths, anharmonic motion and the other atoms' entropy are left out. None is given where a barrier is too low for the theory, or from a molecule that the method binds by under 3kT. They haven't been checked against measurements, and aren't rates of growth or etching.", "tables": [{"of": "From the gas over the saddle. It's for a free site and an ideal gas at 1 Torr, and holds while adsorbed molecules mostly desorb again. None is given where they would mostly fill the site.", "rates": [{"celsius": 300, "log10_per_second": {"r²SCAN+rVV10": 0.7, "CCSD(T) on a cluster": -2.2, "HSE06-D3(BJ)": 1.6, "rev-vdW-DF2": -0.2, "RPBE": -5.2, "ωB97M-V": -2.7}, "spread_in_decades": 4.3}, {"celsius": 400, "log10_per_second": {"r²SCAN+rVV10": 0.8, "CCSD(T) on a cluster": -1.7, "HSE06-D3(BJ)": 1.6, "rev-vdW-DF2": 0.0, "RPBE": -4.2, "ωB97M-V": -2.0}, "spread_in_decades": 3.6}, {"celsius": 500, "log10_per_second": {"r²SCAN+rVV10": 1.0, "CCSD(T) on a cluster": -1.2, "HSE06-D3(BJ)": 1.6, "rev-vdW-DF2": 0.3, "RPBE": -3.4, "ωB97M-V": -1.6}, "spread_in_decades": 3.2}]}, {"of": "From the adsorbed complex over the saddle. The molecule can desorb instead, so this doesn't rank gases by how readily they react.", "rates": [{"celsius": 300, "log10_per_second": {"r²SCAN+rVV10": 6.8, "CCSD(T) on a cluster": 5.8, "HSE06-D3(BJ)": 6.6, "rev-vdW-DF2": 6.2, "RPBE": null, "ωB97M-V": 5.4}, "spread_in_decades": 1.4}, {"celsius": 400, "log10_per_second": {"r²SCAN+rVV10": 7.6, "CCSD(T) on a cluster": 6.8, "HSE06-D3(BJ)": 7.5, "rev-vdW-DF2": 7.1, "RPBE": null, "ωB97M-V": 6.4}, "spread_in_decades": 1.2}, {"celsius": 500, "log10_per_second": {"r²SCAN+rVV10": 8.3, "CCSD(T) on a cluster": 7.5, "HSE06-D3(BJ)": 8.1, "rev-vdW-DF2": 7.8, "RPBE": null, "ωB97M-V": 7.2}, "spread_in_decades": 1.1}]}, {"of": "Backwards from the path's end over the saddle.", "rates": [{"celsius": 300, "log10_per_second": {"r²SCAN+rVV10": -4.8, "CCSD(T) on a cluster": -6.9, "HSE06-D3(BJ)": -5.0, "rev-vdW-DF2": -2.9, "RPBE": -2.6, "ωB97M-V": -6.3}, "spread_in_decades": 4.0}, {"celsius": 400, "log10_per_second": {"r²SCAN+rVV10": -2.1, "CCSD(T) on a cluster": -3.9, "HSE06-D3(BJ)": -2.3, "rev-vdW-DF2": -0.5, "RPBE": -0.3, "ωB97M-V": -3.4}, "spread_in_decades": 3.4}, {"celsius": 500, "log10_per_second": {"r²SCAN+rVV10": -0.1, "CCSD(T) on a cluster": -1.7, "HSE06-D3(BJ)": -0.3, "rev-vdW-DF2": 1.3, "RPBE": 1.5, "ωB97M-V": -1.2}, "spread_in_decades": 3.0}]}]}, "states": {"about": "All of these are r²SCAN+rVV10's, unless a key names another method. An atom's number is its place in the cell, and a bonded neighbour is any atom within about 1.3 times the sum of the covalent radii, which at a saddle can be a mere contact. Energies count from the surface before the step, with any arriving gas far away. An imaginary wavenumber is from DFT's curvature along a direction that the optimiser's model gave, so its size is a lower limit. Stiff vibrations are the harmonic ones above 1300 cm⁻¹, of the atoms around the reacting bonds alone. Bader's charges are left out where their basins were doubtful, and on a slab with covalent bonds between like atoms, where their signs can mislead. Löwdin's are on another scale, and are too positive by the electrons that their orbitals miss, as their mean shows. A slab's gap and edges are those of the whole thin slab at its k-points, surface states and underside included, so they aren't the material's own. Those points omit Γ, so they can overstate even the slab's gap, and serve only to compare states. Where a molecule has no bound empty level, its LUMO is a state of its box. The dipole is the whole cell's, and is positive where its positive end is on top.", "in_order": [{"state": "the surface before the step", "is": "a minimum", "lengths_Å": {"Ge8–H83": 1.54}, "stiff_vibrations_per_cm": [2039, 2040, 2045], "bonded_neighbours_Å": {"Ge8": "H83 1.54, Ge5 2.43, Ge4 2.43, Ge20 2.44", "H83": "Ge8 1.54"}, "loewdin_charges_e": {"Ge8": 0.09, "H83": -0.02, "mean of all atoms": 0.03}, "gap_eV": {"r²SCAN+rVV10": 2.12, "HSE06-D3(BJ)": 2.48}, "band_edges_from_the_vacuum_eV": {"r²SCAN+rVV10": {"highest_filled": -4.96, "lowest_empty": -2.84}, "HSE06-D3(BJ)": {"highest_filled": -5.13, "lowest_empty": -2.65}}, "dipole_e_Å": 0.01}, {"state": "the arriving gas", "is": "a molecule of SiCl₂", "bonded_neighbours_Å": {"Si85": "Cl86 2.08, Cl87 2.08"}, "loewdin_charges_e": {"Si85": 0.6, "mean of all atoms": 0.06}, "homo_lumo_gap_eV": {"r²SCAN+rVV10": 3.3, "HSE06-D3(BJ)": 4.12}}, {"state": "the adsorbed complex", "is": "a minimum off the path, the lowest that was found with the gas whole, which may lie at another site", "energy_eV": -0.64, "lengths_Å": {"Si85–H83": 1.79, "Si85–Ge8": 3.34}, "stiff_vibrations_per_cm": [1511, 2067, 2069], "bonded_neighbours_Å": {"Ge8": "H83 1.65, Ge4 2.43, Ge5 2.43, Ge20 2.43", "H83": "Ge8 1.65, Si85 1.79", "Si85": "H83 1.79, Cl87 2.11, Cl86 2.11"}, "loewdin_charges_e": {"Ge8": 0.17, "H83": -0.08, "Si85": 0.52, "mean of all atoms": 0.03}, "gap_eV": {"r²SCAN+rVV10": 1.87, "HSE06-D3(BJ)": 2.26}, "dipole_e_Å": -0.41}, {"state": "the path's start", "is": "a minimum", "energy_eV": -0.46, "lengths_Å": {"Si85–Ge8": 3.18, "Si85–H83": 1.99, "Ge8–H83": 1.59}}, {"state": "the saddle", "is": "a saddle", "energy_eV": 0.02, "lengths_Å": {"Si85–Ge8": 2.46, "Si85–H83": 1.66, "Ge8–H83": 1.93}, "angles_deg": {"H83–Ge8–Si85": 42, "Ge8–H83–Si85": 86}, "imaginary_wavenumber_per_cm": 368, "stiff_vibrations_per_cm": [1458, 2056, 2058], "bonded_neighbours_Å": {"Ge8": "H83 1.93, Ge4 2.44, Ge5 2.44, Ge20 2.49, Si85 2.46", "H83": "Si85 1.66, Ge8 1.93", "Si85": "H83 1.66, Cl86 2.09, Cl87 2.09, Ge8 2.46"}, "loewdin_charges_e": {"Ge8": 0.16, "H83": -0.05, "Si85": 0.51, "mean of all atoms": 0.03}, "gap_eV": {"r²SCAN+rVV10": 1.65, "HSE06-D3(BJ)": 2.07}, "dipole_e_Å": -0.37}, {"state": "the path's end", "is": "a minimum", "energy_eV": -2.1, "lengths_Å": {"Si85–Ge8": 2.4, "Si85–H83": 1.48, "Ge8–H83": 3.34}, "stiff_vibrations_per_cm": [2049, 2051, 2243], "bonded_neighbours_Å": {"Ge8": "Si85 2.40, Ge5 2.44, Ge4 2.44, Ge20 2.45", "H83": "Si85 1.48", "Si85": "H83 1.48, Cl87 2.06, Cl86 2.06, Ge8 2.40"}, "loewdin_charges_e": {"Ge8": -0.06, "H83": -0.09, "Si85": 0.81, "mean of all atoms": 0.03}, "gap_eV": {"r²SCAN+rVV10": 2.11, "HSE06-D3(BJ)": 2.46}, "dipole_e_Å": -0.2}]}, "structures": {"about": "Positions in Å of the reacting groups and the atoms that hold them, with the vacuum along +z. The slab is periodic in its plane, so two bonded atoms may be printed a cell apart. The minima and saddles are r²SCAN+rVV10's.", "the path's start": "Ge4 1.98 4.24 15.20; Ge5 6.02 4.24 15.20; Ge8 4.00 5.59 15.11; Ge20 4.00 7.10 13.19; H83 4.00 6.48 16.43; Si85 4.00 5.79 18.29; Cl86 5.63 7.06 18.69; Cl87 2.37 7.07 18.69", "the saddle": "Ge4 1.94 4.23 15.21; Ge5 6.06 4.23 15.21; Ge8 4.00 5.53 15.21; Ge20 4.00 7.06 13.25; H83 3.99 7.14 16.27; Si85 4.00 6.14 17.59; Cl86 5.67 7.05 18.44; Cl87 2.31 7.03 18.44", "the path's end": "Ge4 1.99 4.25 15.20; Ge5 6.01 4.25 15.20; Ge8 4.00 5.63 15.23; Ge20 4.00 7.08 13.25; H83 4.00 8.24 17.32; Si85 4.00 6.77 17.34; Cl86 5.66 6.20 18.42; Cl87 2.34 6.20 18.42"}, "run_times": ["relaxations with the learned potential PET-MAD and D3(BJ) (84 atoms): 24 s on 8 vCPUs (AMD EPYC).", "search for the step's paths with the learned potential PET-MAD and D3(BJ) (87 atoms): 713 s on 16 vCPUs (AMD EPYC).", "r²SCAN+rVV10 relaxation in our DFT code, with the learned potential PET-MAD choosing the steps, 4 runs (84 to 87 atoms): 71 to 114 s each on 16 vCPUs (AMD EPYC).", "r²SCAN+rVV10 single point in our DFT code, with a search for lower electronic states, 7 runs (84 to 87 atoms): 104 to 251 s each on 16 vCPUs (AMD EPYC).", "r²SCAN+rVV10 relaxation of a molecule in our DFT code, with the learned potential PET-MAD choosing the steps (3 atoms): 15 s on 8 vCPUs (AMD EPYC).", "r²SCAN+rVV10 single point of a molecule in our DFT code, with a search for lower electronic states (3 atoms): 24 s on 8 vCPUs (AMD EPYC).", "r²SCAN+rVV10 search for saddles and their ends in our DFT code, with the learned potential PET-MAD choosing the steps (87 atoms): 1,463 s on 16 vCPUs (AMD EPYC).", "rev-vdW-DF2 single point of a molecule in our DFT code, with a search for lower electronic states (3 atoms): 11 s on 8 vCPUs (AMD EPYC).", "RPBE single point of a molecule in our DFT code, with a search for lower electronic states (3 atoms): 6 s on 8 vCPUs (AMD EPYC).", "HSE06-D3(BJ) single point of a molecule in our DFT code, with a search for lower electronic states (3 atoms): 16 s on 8 vCPUs (AMD EPYC).", "ωB97M-V single point of a molecule in our DFT code, with a search for lower electronic states (3 atoms): 31 s on 8 vCPUs (AMD EPYC).", "rev-vdW-DF2 single point in our DFT code, with a search for lower electronic states (84 atoms): 104 s on 16 vCPUs (AMD EPYC).", "RPBE single point in our DFT code, with a search for lower electronic states (84 atoms): 209 s on 16 vCPUs (Intel Xeon).", "HSE06-D3(BJ) single point in our DFT code, with a search for lower electronic states (84 atoms): 21 s on one H200.", "ωB97M-V single point in our DFT code, with a search for lower electronic states (84 atoms): 47 s on one H200.", "rev-vdW-DF2 single points on 3 structures in our DFT code, with a search for lower electronic states (87 atoms): 259 s on 16 vCPUs (AMD EPYC).", "RPBE single points on 3 structures in our DFT code, with a search for lower electronic states (87 atoms): 240 s on 16 vCPUs (AMD EPYC).", "HSE06-D3(BJ) single points on 3 structures in our DFT code, with a search for lower electronic states (87 atoms): 61 s on one H200.", "ωB97M-V single points on 3 structures in our DFT code, with a search for lower electronic states (87 atoms): 170 s on one H100.", "r²SCAN+rVV10 force constants by finite differences in our DFT code, 4 runs (84 to 87 atoms): 597 to 1,302 s each on 16 vCPUs (AMD EPYC, Intel Xeon).", "r²SCAN+rVV10 force constants by finite differences in our DFT code (3 atoms): 42 s on 8 vCPUs (AMD EPYC).", "single points of a molecule or a capped cluster in HSE06-D3(BJ), ωB97M-V, r²SCAN+rVV10, in a triple-zeta basis, in our DFT code, 5 runs (3 to 17 atoms): 6 to 26 s each on 8 vCPUs (AMD EPYC).", "CCSD(T) of a molecule or a capped cluster in a triple-zeta basis, with MP2 in a quadruple-zeta one, in our DFT code (14 atoms): 54 s on 16 vCPUs (AMD EPYC).", "CCSD(T) of a molecule or a capped cluster in a triple-zeta basis, with MP2 in a quadruple-zeta one, in our DFT code (3 atoms): 19 s on 8 vCPUs (Intel Xeon).", "CCSD(T) of a molecule or a capped cluster in a triple-zeta basis, with MP2 in a quadruple-zeta one, in our DFT code, 3 runs (17 atoms): 46 to 99 s each on 32 vCPUs (AMD EPYC, Intel Xeon)."]}